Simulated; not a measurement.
{"formula": "ZnNi9O10", "space_group": "P-1", "property": "electronic permittivity and Born charges", "method": {"name": "HSE06 perturbation theory, with the ions held, on the structure from r²SCAN+U (U = 2.4 eV on Ni), in its magnetic order", "program": "dft", "known_error": "In our tests of HSE06 on 15 magnetic insulators, beside four in which it gave no value or didn't finish, the electronic permittivity was typically 6% from the measured one, and no crystal's mean error was much over 10%, except in two compounds of Eu, whose values were 20 and 51% too high."}, "notes": ["The indices and the reflectance, at normal incidence, hold well below the gap and above the vibrations, and the polarisability is by Clausius and Mossotti's relation. A single permittivity is a mean over directions, and the single index and the reflectance follow from the mean electronic permittivity. The principal indices are listed lowest first, and the birefringence is their spread.", "Tensors have x along a and y in the plane of a and b, and a Born tensor is that of the atom at its site's listed position, with a row for each direction of the field. An element's sites are numbered in the structure's order.", "The structure's stability wasn't tested in HSE06.", "The remaining notes are on the crystal's structure and ground state.", "In our tests on oxides of divalent Mn or Ni, the gap in r²SCAN with a U was mostly too narrow, by up to 1.8 eV.", "r²SCAN+U can choose the wrong magnetic order, or give one to a crystal that really has none."], "caution": "Some of these results are doubtful; see the notes after them.", "values": {"electronic_permittivity": 5.02, "refractive_index": 2.24, "principal_refractive_indices": [2.239, 2.239, 2.244], "birefringence": 0.005, "reflectance_below_the_gap": 0.147, "electronic_polarisability_Å3_per_formula_unit": 25.2, "electronic_permittivity_tensor": [[5.02, 0.01, 0], [0.01, 5.02, 0.01], [0, 0.01, 5.02]], "born_charges_e": [{"site": "Zn", "mean": 2.49, "tensor": [[2.49, 0, -0.01], [0, 2.48, 0], [0, 0, 2.49]]}, {"site": "Ni1", "mean": 2.19, "tensor": [[2.22, -0.01, -0.01], [-0.01, 2.15, 0.03], [0, 0.03, 2.22]]}, {"site": "Ni2", "mean": 2.2, "tensor": [[2.2, 0.02, 0.03], [0.02, 2.22, 0.03], [0.02, 0.04, 2.18]]}, {"site": "Ni3", "mean": 2.19, "tensor": [[2.19, 0.01, 0.02], [0.01, 2.21, 0], [0.01, 0, 2.16]]}, {"site": "Ni4", "mean": 2.18, "tensor": [[2.18, 0.03, 0.01], [0.03, 2.18, 0.03], [0.01, 0.03, 2.19]]}, {"site": "Ni5", "mean": 2.19, "tensor": [[2.15, 0.02, 0.01], [0.02, 2.22, 0.01], [0.01, 0, 2.21]]}, {"site": "O1", "mean": -2.21, "tensor": [[-2.19, -0.02, -0.02], [-0.02, -2.23, -0.01], [0, 0, -2.2]]}, {"site": "O2", "mean": -2.2, "tensor": [[-2.2, -0.02, -0.04], [-0.02, -2.21, -0.02], [-0.01, -0.04, -2.18]]}, {"site": "O3", "mean": -2.2, "tensor": [[-2.19, -0.01, -0.02], [-0.02, -2.21, -0.02], [-0.03, -0.03, -2.19]]}, {"site": "O4", "mean": -2.23, "tensor": [[-2.24, -0.03, 0.02], [-0.02, -2.28, -0.02], [0.02, 0, -2.17]]}, {"site": "O5", "mean": -2.23, "tensor": [[-2.25, -0.04, 0], [-0.05, -2.18, 0.01], [-0.01, 0.01, -2.26]]}, {"site": "O6", "mean": -2.24, "tensor": [[-2.2, 0.03, -0.03], [0.04, -2.25, -0.04], [-0.02, -0.03, -2.28]]}]}, "structure": {"cell": {"a": 5.135, "b": 5.924, "c": 6.625, "alpha": 77.18, "beta": 75.09, "gamma": 73.28}, "sites": [["Zn", "1a", 0, 0, 0], ["Ni", "1c", 0, 0.5, 0], ["Ni", "2i", 0.2005, 0.3002, 0.5996], ["Ni", "2i", 0.2005, 0.7995, 0.6001], ["Ni", "2i", 0.3989, 0.6, 0.2005], ["Ni", "2i", 0.3997, 0.1002, 0.2005], ["O", "1f", 0.5, 0, 0.5], ["O", "1h", 0.5, 0.5, 0.5], ["O", "2i", 0.0997, 0.4003, 0.2999], ["O", "2i", 0.1004, 0.8993, 0.3023], ["O", "2i", 0.3017, 0.6982, 0.8987], ["O", "2i", 0.3025, 0.2012, 0.8994]], "relaxed_in": "r²SCAN+U (U = 2.4 eV on Ni)", "starting_structure": "a calculated one from the Materials Project"}, "ground_state": {"method": "r²SCAN+U", "program": "dft", "energy_above_hull_meV_per_atom": 13, "magnetic_order": "antiferromagnetic"}, "notes_on_the_results": {"notes": ["The field's k-mesh was a little too coarse. So HSE06's response is corrected by half of the change that PBEsol+U shows from that mesh to a converged one, since HSE06's electronic permittivity changed by about that share in our tests. Uncorrected, the mean electronic permittivity is 4.98."]}, "run_times": {"this_property": ["HSE06 single point (40 atoms, 12 k-points, spin-polarised): 66 s on 16 vCPUs (AMD EPYC).", "HSE06 DFPT permittivity and Born charges with their ground state (40 atoms, 12 k-points, spin-polarised): 57 min on 32 vCPUs (AMD EPYC).", "PBEsol+U single point, 2 runs (40 atoms, spin-polarised): 20 s (32 k-points) and 55 s (120 k-points) on 16 vCPUs (AMD EPYC).", "PBEsol+U single point with band energies, 2 runs (40 atoms, 120 k-points, spin-polarised): 76 s (bands at 22 k-points) and 1.9 min (bands at 110 k-points) on 16 vCPUs (AMD EPYC).", "PBEsol+U DFPT permittivity and Born charges with their ground state (40 atoms, 12 k-points, spin-polarised): 8.6 min on 16 vCPUs (AMD EPYC).", "PBEsol+U DFPT permittivity and Born charges with their ground state (40 atoms, 48 k-points, 192-point k-mesh for the field's response in a reduced basis, spin-polarised): 22 min on 32 vCPUs (Intel Xeon).", "Together these used 45 vCPU-hours."]}}